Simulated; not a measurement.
{"formula": "GaAl2Sb3", "space_group": "Cc", "property": "point defect", "of": {"defect": "Mg on Ga's site"}, "method": {"name": "HSE06 supercell at one k-point, with the atoms held where r²SCAN+rVV10 left them after a search in PBEsol, and corrected for its size", "program": "VASP 6.6.1, with our DFT code for the band gap and the permittivities, and pydefect 0.10.1 for the correction", "known_error": "Only two deep acceptors' levels were checked, which were 0.06 and 0.13 eV deeper than measured."}, "notes": ["Charges from +1 to −1 were calculated, in a supercell of 48 atoms whose images lie 11.5 Å apart. There, at one mean-value k-point, away from Γ, VASP relaxed six defect structures with PBEsol, and then, with r²SCAN+rVV10, the best at each charge that the defect held. A relaxation stops, often at its first step in the second functional, once it is predicted to gain under 4 meV more in the first or 8 meV in the second, and that gain is counted. One that runs out of steps may have up to 50 meV left. The size correction (after Kumagai and Oba) uses a static permittivity of 12.7 to 12.8 by axis.", "Only the nearest neighbours are listed, so longer bonds may be left out.", "A shallow level's depth isn't the hybrid's own, since the model takes its mass and permittivity from the study in r²SCAN.", "The remaining notes are on the crystal's structure and ground state.", "The gap in r²SCAN+rVV10 is typically 20 to 30% too narrow, by our tests.", "With spin–orbit coupling a gap in r²SCAN+rVV10 is usually too narrow, so it needn't be nearer the real one than the gap without."], "caution": "Some of these results are doubtful; see the notes after them.", "values": {"host_band_gap_eV": 1.58, "stable_charges": [0, -1], "transition_levels": [{"charges": "0/-1", "above_valence_band_eV": 0.03, "below_conduction_band_eV": 1.56, "kind": "shallow acceptor"}]}, "structure": {"cell": {"a": 7.518, "b": 13.024, "c": 7.519, "beta": 109.38}, "sites": [["Ga", "4a", 0, 0.0828, 0], ["Al", "4a", -0.0003, 0.2496, 0.5], ["Al", "4a", 0.0005, 0.4165, 1.0003], ["Sb", "4a", 0.1244, 0.0826, 0.3736], ["Sb", "4a", 0.1244, 0.2489, 0.8752], ["Sb", "4a", 0.1266, 0.4166, 0.3756]], "relaxed_in": "r²SCAN+rVV10", "starting_structure": "a calculated one from the Alexandria database"}, "ground_state": {"method": "r²SCAN+rVV10", "program": "our DFT code", "energy_above_hull_meV_per_atom": 3, "magnetic_order": "none"}, "notes_on_the_results": {"notes": ["VASP then ran HSE06 on two of the defect's structures and on the perfect cell, with the atoms held. Those are the states that were stable in r²SCAN or might become so, and the hybrid hasn't tested any other charge. The valence-band top is the perfect cell's highest level, moved by r²SCAN's step from its k-point to the true top, and the gap of 1.6 eV is HSE06's by our DFT code. These values leave out spin–orbit coupling, which narrows the ground state's gap by 0.21 eV.", "As the Fermi level rises through the gap, the defect's charge goes from 0 to −1. (0/−1) is shallow: no deeper state of its hole was found, and a hydrogen-like model with a calculated band mass of 0.34 free-electron masses binds it by roughly 0.029 eV. No positive state was found to be stable in the gap.", "Counting from the valence-band top, the study from r²SCAN+rVV10's energies, in the same gap, has (0/−1) shallow, about 0.029 eV from the valence-band top by a hydrogen-like model.", "At a charge of −1, it has 4 Sb at 2.73 Å, where Ga had 4 Sb at 2.65 Å.", "In HSE06 some of the charge is in a band at a charge of 0, so that state is left out.", "These further numbers aren't settled. A state at a charge of 0 isn't counted, since some of the charge is in a band. If it is counted, then by HSE06's own states, at 0 and −1, (0/−1) lies 0.17 eV above the valence-band top. The energy of so spread a hole depends on the cell. At its one k-point, the perfect crystal's highest filled level lies 0.12 eV below the valence-band top, and the hole gains up to 0.09 eV by exchange with itself."]}, "run_times": {"this_property": ["Our DFT code, r²SCAN single point, 2 runs (12 atoms): 10 s (3×3×3 k-mesh) and 43 s (5×5×5 k-mesh) on 4 vCPUs.", "Our DFT code, r²SCAN single point with band energies (12 atoms, 3×3×3 k-mesh, bands at 76 k-points): 12 s on 16 vCPUs (Intel Xeon).", "Our DFT code, r²SCAN single point with band energies, 4 runs (12 atoms): from 11 s (3×3×3 k-mesh, bands at 9 k-points) to 20 s (4×4×4 k-mesh, bands at 4 k-points) on 4 vCPUs (AMD EPYC), summing to 67 s.", "Our DFT code, HSE06 single point with band energies (12 atoms, 36 k-points, bands at 2 k-points): 2.2 min on 16 vCPUs (AMD EPYC).", "Our DFT code, r²SCAN DFPT Γ-point phonons, permittivity and Born charges with their ground state (12 atoms, 4×4×4 k-mesh, 6×6×6 k-mesh for the density and further k-points of its own for the field's response): 4.3 min on 16 vCPUs (AMD EPYC).", "pydefect, finite-size charge corrections, 6 runs: 2 s each on 4 vCPUs (Intel Xeon), summing to 12 s.", "Its runs, timed or not, include those on the perfect crystal, and the semilocal search for the defect's structures."]}}